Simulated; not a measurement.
{"formula": "YMgPd5As2", "space_group": "P4/mmm", "property": "orbital make-up of the electronic states", "method": {"name": "r²SCAN, with Löwdin's projections of the states", "program": "our DFT code", "known_error": "In our tests on 61 crystals, our DFT code and VASP agreed within 0.05 eV on a centre and 1 point on a share nine times in ten, but another choice of orbitals often changes a share by 10 to 60% of itself, and typically moves a centre by 0.1 eV, or by 0.3 for an early metal's d and 0.7 for a metal's p."}, "notes": ["Our DFT code projects the states on free atoms' orbitals, made orthogonal by Löwdin's method, and our own script averages over energy, so counts and shares are approximate.", "A shell's centre is the mean energy of the middle 80% of its filled states, over all its element's atoms, and its marks are the means around their 10% and 90% points. Its count includes its share of the bonds, so a formally empty shell has one too.", "Energies are from the Fermi level, and states are counted down to −12 eV, or −17 for Y 4d, As 4s and As 4p. A shell may have gaps between its marks, so its centre is a mean and needn't be a level. Weight in a distant band can pull a mark far out, and the centre too.", "Densities of states are of both spins, and are converged to about 5%, except beside narrow peaks and in dips. Those at the Fermi level are averaged over about 0.1 eV, so beside a steep edge they take in its tail.", "The rest of the states lies in shells that aren't named, such as most elements' outer s, or in no orbital, as between the atoms. Most metals' empty p shells aren't projected on, so their neighbours' counts and shares take in part of that weight.", "The d shell of Y is wide enough to take in part of the neighbours' states, so its weight in the filled states and at the Fermi level can be too high."], "structure": {"cell": {"a": 4.189, "c": 8.678}, "sites": [["Y", "1a", 0, 0, 0], ["Mg", "1b", 0, 0, 0.5], ["Pd", "1d", 0.5, 0.5, 0.5], ["Pd", "4i", 0, 0.5, 0.2851], ["As", "2h", 0.5, 0.5, 0.1401]], "relaxed_in": "r²SCAN", "starting_structure": "a calculated one from the Alexandria database"}, "values": {"filled_shells": {"Y 4d": {"electrons_per_atom": 1.9, "centre_eV": -3.28, "lower_mark_eV": null, "upper_mark_eV": -0.6}, "Pd 4d": {"electrons_per_atom": 9.4, "centre_eV": -3.28, "lower_mark_eV": -5.2, "upper_mark_eV": -1.5}, "As 4s": {"electrons_per_atom": 1.5, "centre_eV": -12.53, "lower_mark_eV": -14.1, "upper_mark_eV": -6.3}, "As 4p": {"electrons_per_atom": 3.6, "centre_eV": -4.87, "lower_mark_eV": -7.3, "upper_mark_eV": -1.1}}, "states_at_the_fermi_level_per_eV_per_atom": 0.26, "mean_states_per_eV_per_atom_in_ranges_from_the_fermi_level": {"−1.5 to 0 eV": 0.53, "−0.3 to 0 eV": 0.23, "0 to 0.3 eV": 0.35, "0 to 1.5 eV": 0.37}, "shares_at_the_fermi_level_percent": {"Pd 4d": 41, "As 4p": 17, "Y 4d": 16, "As 4s": 4, "the rest": 23}, "states_at_the_fermi_level_per_eV_per_atom_of_its_element": {"Y 4d": 0.36, "Pd 4d": 0.19, "As 4s": 0.043, "As 4p": 0.2}}, "ground_state": {"method": "r²SCAN", "program": "our DFT code", "energy_above_hull_meV_per_atom": 56, "magnetic_order": "none"}, "repeats": [{"of": "the analysis of the shells", "report": ["Where the record gives no value, any figure that this repeat has for it isn't a value either.", "Our own script projected VASP's r²SCAN states of our DFT code's structure on free atoms' orbitals, made orthogonal by Löwdin's method, so counts and shares are approximate.", "Filled states per atom, of the shells that this analysis covers, with their centre, and in brackets their mean energies around the 10% and the 90% mark: Y 4d, 1.9 electrons at −3.27 eV (−8.89 to −0.55); Pd 4d, 9.4 electrons at −3.28 eV (−5.16 to −1.50); As 4s, 1.5 electrons at −12.59 eV (−14.09 to −6.65); As 4p, 3.6 electrons at −4.87 eV (−7.25 to −1.13).", "Energies are from the Fermi level, and states are counted down to −12 eV, or −17 for Y 4d, As 4s and As 4p. A shell may have gaps between its marks, and a little weight in a distant band can pull either one far out. The d shell of Y is wide enough to take in part of its neighbours' states, so its count can be too high."]}, {"of": "the analysis of the Fermi level", "report": ["Where the record gives no value, any figure that this repeat has for it isn't a value either.", "Our own script projected VASP's r²SCAN states of our DFT code's structure on free atoms' orbitals, made orthogonal by Löwdin's method, so counts and shares are approximate.", "States at the Fermi level, per eV and per atom of each element: Y 4d 0.366, Pd 4d 0.193, As 4s 0.042 and As 4p 0.204. So the states there are 16% Y 4d, 41% Pd 4d, 4% As 4s, 17% As 4p and 23% in other orbitals. The d shell of Y is wide enough to take in part of its neighbours' states, so its share can be too high.", "All the states, of both spins, per eV and atom: 0.262 at the Fermi level. Below it they average 0.229 over 0.3 eV and 0.529 over 1.5 eV, and above it 0.352 and 0.373.", "Within 1.5 eV of the Fermi level, and averaged over about 0.1 eV, that density is highest (0.96) at −1.40 eV. It is lowest (0.23) at −0.15 eV."]}], "notes_on_the_results": {"notes": ["Part of Y 4d lies far down, among the s bands, which pull its lower mark down to −9.0 eV, so that isn't given as a value.", "Within 1.5 eV of the Fermi level the density of states, per eV and atom and averaged over about 0.1 eV, is highest (0.95) at −1.40 eV. Within 1.5 eV of the Fermi level it is lowest (0.23) at −0.15 eV."]}, "run_times": {"this_property": ["Our DFT code, r²SCAN single point with density of states (9 atoms, 324 k-points, 2,048-point k-mesh for the density of states): 28 s on 16 vCPUs (Intel Xeon)."]}}